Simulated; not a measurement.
{"material": "amorphous Sn₆₅In₂₀W₁₅ oxide", "family": "amorphous oxide semiconductors", "design": {"base": "Sn", "second": "In", "second_percent": 20, "third": "W", "third_percent": 15, "fourth": null, "fourth_percent": 0}, "nominal_atomic_percent": {"In": 6.56, "O": 67.21, "Sn": 21.31, "W": 4.92}, "method": "One cell of this glass, which learned potentials quenched from the melt and DFT then relaxed. One cell's values scatter about the glass's. Springs kept the hot anions from pairing. So fast a quench leaves more disorder than a real glass has, and the composition may really crystallise or unmix. VASP then calculated the cells in r²SCAN+rVV10 at one k-point, without spin. A learned potential proposes how the ions follow a strain or a field, and directions in which it slides are pinned. That can leave one cell's modulus a fifth too high. The moduli are Voigt's averages, an upper bound. Neighbours are counted within 1.32 times the cation's usual distance to its three nearest anions, and their means are over the cations. The mean bond length averages each kind of bond's median. The formation energy is from the elements' crystals and molecules, with no correction. The electrons' responses are plain r²SCAN's. The spectrum is of independent electrons on a finer mesh, with the empty bands raised by HSE06's shift. Tauc's line is fitted where α is 30,000 to 200,000 per cm, and no gap is given where it ends well below the cells' lowest transitions. The index is at 633 nm, from ε∞ in a finite field, with that spectrum's dispersion.", "check_against_measurements": {"summary": "Against measurements on dense films and bulk glasses of oxides and oxynitrides, this method's mean error, and its root-mean-square error in a change, were: density 1% low and 5% (45 cases); Young's modulus 18% low and 21% (29 cases); index 1% high and 3% (34 cases); dielectric constant κ 3% low and 37% (76 cases); Tauc gap 13% low and 23% (31 cases, and 1 with no value). Over amorphous materials of all sorts, they were 1% high and 2% for 50 bond lengths, and 1% high and 13% for 53 coordination numbers. No formation energy or thermal conductivity was compared.", "properties": {"density": {"bar": "met", "least_change_taken_as_resolved": "12%"}, "Young's modulus": {"bar": "missed, with an error in a change of 21% (23% among films), against a bar of 11% and 64% for predicting no change", "least_change_taken_as_resolved": "26%"}, "refractive index": {"bar": "missed, with an error in a change of 4.1% among films, against a bar of 3.5% and 19% for predicting no change", "least_change_taken_as_resolved": "7%"}, "dielectric constant κ": {"bar": "missed, with an error in a change of 37% (45% among films), against a bar of 15% and 90% for predicting no change", "least_change_taken_as_resolved": "57%"}, "mean bond length": {"bar": "missed, with an error in a change of 2.7% among films, against a bar of 2% and 22% for predicting no change", "least_change_taken_as_resolved": "4%"}, "mean coordination number": {"bar": "missed, with an error in a change of 13% (15% among films), against a bar of 10% and 69% for predicting no change", "least_change_taken_as_resolved": "17%"}}}, "atoms_in_the_cell": {"In": 6, "O": 66, "Sn": 21, "W": 5}, "density_g_per_cm3": 6.707, "youngs_modulus_gpa": 114.889, "mean_coordination": 5.812, "mean_bond_length_angstrom": 2.044, "formation_energy_ev_per_atom": -1.86, "bulk_modulus_gpa": 106.559, "shear_modulus_gpa": 43.509, "failures": [], "structure_from_the_learned_potential": {"cubic_cell_side_angstrom": 10.882, "positions_angstrom": {"In": [[9.796, 5.316, 6.437], [0.876, 1.382, 3.656], [9.511, 7.799, 8.723], [8.747, 1.983, 5.932], [6.119, 9.605, 10.355], [3.019, 10.019, 8.764]], "O": [[7.862, 9.034, 9.237], [10.512, 0.921, 5.299], [8.869, 3.001, 10.288], [1.93, 0.134, 7.238], [4.58, 2.459, 9.04], [0.955, 4.934, 5.879], [2.201, 2.206, 5.117], [5.703, 3.366, 0.873], [4.132, 8.029, 3.712], [2.049, 9.818, 1.858], [6.937, 8.188, 0.939], [2.837, 5.536, 7.601], [7.781, 0.971, 4.363], [6.422, 9.799, 3.373], [3.807, 4.711, 5.022], [0.391, 3.314, 2.723], [5.305, 6.056, 2.537], [1.157, 4.799, 0.218], [6.02, 3.172, 3.583], [4.223, 0.328, 10.363], [4.172, 5.438, 10.203], [1.856, 10.712, 10.487], [2.164, 10.452, 4.554], [9.248, 3.82, 5.076], [6.401, 4.19, 9.224], [4.19, 2.641, 6.6], [10.274, 6.319, 4.437], [3.186, 3.048, 0.075], [8.517, 3.312, 2.225], [6.452, 5.463, 5.623], [1.941, 7.456, 10.019], [7.298, 0.893, 1.373], [5.242, 0.664, 4.917], [1.478, 2.911, 8.141], [7.444, 0.259, 7.001], [6.792, 0.642, 9.47], [7.385, 5.511, 0.515], [2.088, 1.486, 1.815], [0.353, 8.476, 5.844], [8.931, 9.525, 5.338], [8.561, 7.109, 5.987], [7.862, 6.343, 8.2], [10.327, 6.012, 1.84], [2.718, 8.217, 7.557], [10.842, 6.609, 7.748], [6.826, 2.806, 6.69], [10.467, 8.41, 0.6], [0.375, 2.384, 0.094], [9.593, 0.267, 10.563], [2.189, 7.001, 4.715], [4.505, 0.012, 7.395], [4.465, 1.063, 2.167], [10.365, 0.599, 2.161], [9.669, 1.461, 7.884], [9.486, 6.428, 10.305], [4.495, 8.66, 9.5], [10.21, 9.716, 8.144], [8.034, 5.72, 3.042], [9.491, 4.206, 8.187], [5.335, 6.662, 7.81], [2.237, 7.062, 2.149], [6.284, 8.449, 6.044], [0.133, 8.815, 3.368], [4.554, 9.483, 1.264], [8.586, 8.141, 3.051], [2.787, 4.337, 2.349]], "Sn": [[2.157, 8.677, 3.545], [3.579, 6.932, 8.94], [6.975, 10.186, 5.277], [6.725, 4.522, 2.185], [5.631, 8.206, 2.458], [10.659, 2.794, 9.085], [0.915, 6.77, 0.639], [5.484, 3.684, 5.44], [0.263, 10.279, 0.745], [8.61, 10.852, 8.79], [9.779, 4.605, 3.261], [3.426, 5.93, 3.444], [5.837, 1.425, 7.844], [6.27, 1.097, 3.039], [8.255, 4.866, 9.672], [3.38, 0.692, 5.799], [9.063, 1.774, 1.033], [0.234, 10.356, 6.476], [8.632, 7.017, 1.276], [1.57, 6.858, 6.603], [2.367, 3.741, 6.562]], "W": [[1.786, 3.368, 1.158], [4.916, 3.795, 10.194], [9.713, 8.091, 4.444], [6.754, 6.834, 6.748], [3.409, 0.103, 1.05]]}}, "structure_relaxed_by_dft": {"cubic_cell_side_angstrom": 10.849, "positions_angstrom": {"In": [[9.765, 5.307, 6.421], [0.869, 1.364, 3.651], [9.492, 7.78, 8.742], [8.715, 1.998, 5.923], [6.102, 9.599, 10.347], [3.009, 9.991, 8.73]], "O": [[7.811, 9.001, 9.196], [10.474, 0.95, 5.293], [8.849, 2.984, 10.268], [1.919, 0.128, 7.197], [4.499, 2.481, 8.967], [0.946, 4.913, 5.852], [2.193, 2.21, 5.089], [5.688, 3.325, 0.883], [4.123, 8.025, 3.709], [2.052, 9.766, 1.828], [6.935, 8.167, 0.939], [2.832, 5.506, 7.591], [7.769, 0.983, 4.346], [6.431, 9.758, 3.371], [3.809, 4.715, 5.004], [0.366, 3.288, 2.703], [5.277, 6.039, 2.517], [1.125, 4.76, 0.193], [5.997, 3.158, 3.568], [4.202, 0.364, 10.333], [4.188, 5.428, 10.193], [1.84, 10.658, 10.436], [2.188, 10.439, 4.501], [9.2, 3.825, 5.053], [6.392, 4.109, 9.204], [4.185, 2.624, 6.549], [10.247, 6.31, 4.424], [3.183, 3.028, 0.103], [8.481, 3.301, 2.219], [6.458, 5.457, 5.575], [1.941, 7.422, 9.973], [7.257, 0.856, 1.361], [5.236, 0.647, 4.91], [1.474, 2.902, 8.102], [7.416, 0.274, 6.994], [6.762, 0.672, 9.459], [7.355, 5.497, 0.511], [2.069, 1.467, 1.812], [0.377, 8.476, 5.813], [8.925, 9.53, 5.349], [8.543, 7.124, 5.965], [7.85, 6.32, 8.178], [10.301, 5.993, 1.84], [2.73, 8.194, 7.521], [10.805, 6.608, 7.721], [6.81, 2.819, 6.676], [10.416, 8.373, 0.556], [0.392, 2.335, 0.084], [9.539, 0.245, 10.54], [2.178, 6.97, 4.694], [4.492, 0.013, 7.377], [4.434, 1.032, 2.21], [10.314, 0.58, 2.17], [9.658, 1.444, 7.864], [9.478, 6.365, 10.278], [4.503, 8.64, 9.461], [10.177, 9.686, 8.148], [7.997, 5.715, 3.038], [9.462, 4.177, 8.153], [5.318, 6.606, 7.775], [2.239, 7.045, 2.12], [6.251, 8.44, 6.041], [0.146, 8.805, 3.328], [4.562, 9.445, 1.23], [8.578, 8.117, 3.05], [2.741, 4.327, 2.36]], "Sn": [[2.153, 8.651, 3.538], [3.592, 6.914, 8.911], [6.963, 10.165, 5.273], [6.698, 4.509, 2.176], [5.618, 8.188, 2.449], [10.635, 2.784, 9.058], [0.913, 6.735, 0.622], [5.479, 3.687, 5.417], [0.252, 10.238, 0.745], [8.567, 10.821, 8.768], [9.744, 4.598, 3.253], [3.412, 5.916, 3.426], [5.803, 1.444, 7.831], [6.248, 1.084, 3.037], [8.215, 4.833, 9.638], [3.372, 0.691, 5.773], [9.015, 1.75, 1.04], [0.195, 10.346, 6.48], [8.61, 6.997, 1.272], [1.574, 6.835, 6.585], [2.37, 3.733, 6.532]], "W": [[1.749, 3.342, 1.164], [4.877, 3.759, 10.178], [9.703, 8.086, 4.445], [6.745, 6.822, 6.724], [3.387, 0.108, 1.047]]}}, "run_times": ["melt and quench on the learned potential PET-MAD-S 1.6 (with VASP's single points, to correct its pressure), 6 runs (98 to 103 atoms): 2,652 to 3,654 s each on 16 vCPUs (AMD EPYC).", "r²SCAN+rVV10 relaxation in VASP, 6 runs (98 to 103 atoms): 1,383 to 2,604 s each on 16 vCPUs (AMD EPYC, Intel Xeon).", "r²SCAN response to a field in VASP, 4 runs (98 to 103 atoms): 1,651 to 4,734 s each on 16 vCPUs (AMD EPYC).", "r²SCAN+rVV10 force constants in VASP, 4 runs (98 to 103 atoms): 699 to 1,633 s each on 16 vCPUs (AMD EPYC).", "r²SCAN+rVV10 elastic constants in VASP, 5 runs (98 to 101 atoms): 1,216 to 2,216 s each on 16 vCPUs (AMD EPYC, Intel Xeon).", "HSE06 levels in VASP, 4 runs (98 to 103 atoms): 192 to 256 s each on 16 vCPUs (AMD EPYC).", "r²SCAN optical spectrum in VASP, 4 runs (98 to 103 atoms): 1,308 to 2,055 s each on 16 vCPUs (AMD EPYC).", "r²SCAN+rVV10 elastic constants in VASP, with no result: 1,546 s on 16 vCPUs (AMD EPYC)."]}